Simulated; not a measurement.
{"formula": "Ba2LaIr", "space_group": "R3m", "property": "orbital make-up of the electronic states", "method": {"name": "r²SCAN, with Löwdin's projections of the states", "program": "our DFT code", "known_error": "In our tests on 61 crystals, our DFT code and VASP agreed within 0.05 eV on a centre and 1 point on a share nine times in ten, but another choice of orbitals often changes a share by 10 to 60% of itself, and typically moves a centre by 0.1 eV, or by 0.3 for an early metal's d and 0.7 for a metal's p."}, "notes": ["Our DFT code projects the states on free atoms' orbitals, made orthogonal by Löwdin's method, and our own script averages over energy, so counts and shares are approximate.", "The values leave out spin–orbit coupling.", "The remaining notes are on the crystal's structure and ground state.", "r²SCAN can give a metal moments that are too large, or that the real one lacks, and can choose the wrong order."], "values": {"filled_shells": null, "shares_at_the_fermi_level_percent": null}, "structure": {"cell": {"a": 4.389, "c": 32.425}, "sites": [["Ba", "3a", 0, 0, 0], ["Ba", "3a", 0, 0, 0.2103], ["La", "3a", 0, 0, 0.4298], ["Ir", "3a", 0, 0, 0.7244]], "relaxed_in": "r²SCAN", "starting_structure": "a calculated one from the Alexandria database"}, "ground_state": {"method": "r²SCAN", "program": "our DFT code", "energy_above_hull_meV_per_atom": 81, "magnetic_order": "ferromagnetic", "kind_of_order_is_decided_in_this_method": false}, "notes_on_the_results": {"notes": ["A run for this analysis departs from the ground state's: a moment differs by 0.32 μB. So one of the two isn't converged, or they are in different states. For that reason its figures, which follow, don't count as the crystal's values. Filled states per atom, of the shells that this analysis covers, with their centre, and in brackets their mean energies around the 10% and the 90% mark: Ba 5p, 6.0 electrons at −14.30 eV (−14.83 to −13.77); La 5d, 2.1 electrons at −2.12 eV (−3.06 to −0.42); La 4f, 0.2 electrons at −2.16 eV (−2.84 to −1.10); Ir 5d, 8.3 electrons at −2.24 eV (−2.89 to −1.80). Energies are from the Fermi level, and states are counted down to −12 eV, or −17 for Ba 5p and La 5d. A shell may have gaps between its marks, and a little weight in a distant band can pull either one far out. The d shell of La is wide enough to take in part of its neighbours' states, so its count can be too high. The f shell of La is empty in the free atom, so what is counted in it is mixed in from other states, and depends much on the projection.", "A run for this analysis departs from the ground state's: a moment differs by 0.32 μB. So one of the two isn't converged, or they are in different states. For that reason its figures, which follow, don't count as the crystal's values. States at the Fermi level, per eV and per atom of each element: Ba 5d 0.676, La 5d 0.416, La 4f 0.024 and Ir 5d 0.081. So the states there are 58% Ba 5d, 18% La 5d, 1% La 4f, 3% Ir 5d and 19% in other orbitals. The d shells of Ba and La are wide enough to take in part of their neighbours' states, so their shares can be too high. All the states, of both spins, per eV and atom: 0.581 at the Fermi level. Below it they average 0.635 over 0.3 eV and 0.614 over 1.5 eV, and above it 0.859 and 1.383. Within 1.5 eV of the Fermi level, and averaged over about 0.1 eV, that density is highest (2.41) at +1.30 eV. It is lowest (0.21) at the lower end of that range."]}, "run_times": {"this_property": ["Our DFT code, r²SCAN single point with density of states, 6 runs (4 atoms, 17×17×17 k-mesh for the density of states, spin-polarised): from 3.6 min (10×10×10 k-mesh) to 13 min (14×14×14 k-mesh) on 16 vCPUs (Intel Xeon), summing to 55 min.", "Of these, the runs added for the analysis of the shells (methods run: r²SCAN) used 7.1 vCPU-hours.", "Of these, the runs added for the analysis of the Fermi level (methods run: r²SCAN) used 7.5 vCPU-hours.", "A calculation may also rest on runs that weren't added for it."]}}